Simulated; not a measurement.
{"formula": "MnFeGa12", "space_group": "Pm", "property": "orbital make-up of the electronic states", "method": {"name": "r²SCAN, with Löwdin's projections of the states", "program": "our DFT code", "known_error": "In our tests on 61 crystals, our DFT code and VASP agreed within 0.05 eV on a centre and 1 point on a share nine times in ten, but another choice of orbitals often changes a share by 10 to 60% of itself, and typically moves a centre by 0.1 eV, or by 0.3 for an early metal's d and 0.7 for a metal's p."}, "notes": ["Our DFT code projects the states on free atoms' orbitals, made orthogonal by Löwdin's method, and our own script averages over energy, so counts and shares are approximate.", "A shell's centre is the mean energy of the middle 80% of its filled states, over all its element's atoms, and its marks are the means around their 10% and 90% points. Its count includes its share of the bonds, so a formally empty shell has one too.", "Energies are from the Fermi level, and states are counted down to −12 eV, or −17 for Ga 4s and Ga 4p. A shell may have gaps between its marks, so its centre is a mean and needn't be a level. Weight in a distant band can pull a mark far out, and the centre too.", "Densities of states are of both spins, and are converged to about 5%, except beside narrow peaks and in dips. Those at the Fermi level are averaged over about 0.1 eV, so beside a steep edge they take in its tail.", "The rest of the states lies in shells that aren't named, such as most elements' outer s, or in no orbital, as between the atoms. Most metals' empty p shells aren't projected on, so their neighbours' counts and shares take in part of that weight.", "The remaining notes are on the crystal's structure and ground state.", "r²SCAN puts the magnetic metals Cr, Fe and Co too low in energy beside many of their compounds, so one that has been made can seem unstable, most of all where that element is among its competing phases.", "r²SCAN can give a metal moments that are too large, or that the real one lacks, and can choose the wrong order."], "structure": {"cell": {"a": 4.877, "b": 8.389, "c": 6.044, "beta": 105.34}, "sites": [["Mn", "1a", 0, 0, 0], ["Fe", "1b", 0.0699, 0.5, 0.2251], ["Ga", "1a", 0.2716, 0, 0.4276], ["Ga", "1a", 0.5035, 0, 0.0058], ["Ga", "1b", 0.5647, 0.5, 0.2219], ["Ga", "1b", 0.7796, 0.5, 0.8183], ["Ga", "2c", 0.1966, 0.2806, 0.9718], ["Ga", "2c", 0.3113, 0.3421, 0.5793], ["Ga", "2c", 0.7592, 0.1602, 0.6393], ["Ga", "2c", 0.869, 0.226, 0.251]], "relaxed_in": "r²SCAN", "starting_structure": "a guess, made by putting other elements into another crystal's structure, and relaxing or resizing it with learned potentials"}, "values": {"filled_shells": {"Mn 3d": {"electrons_per_atom": 5.8, "centre_eV": -2.42, "lower_mark_eV": -4.2, "upper_mark_eV": -0.6}, "Fe 3d": {"electrons_per_atom": 6.9, "centre_eV": -2.23, "lower_mark_eV": -4.0, "upper_mark_eV": -0.6}, "Ga 4s": {"electrons_per_atom": 1.1, "centre_eV": -6.07, "lower_mark_eV": -10.0, "upper_mark_eV": -1.8}, "Ga 4p": {"electrons_per_atom": 2.0, "centre_eV": -3.84, "lower_mark_eV": -8.9, "upper_mark_eV": -0.7}}, "states_at_the_fermi_level_per_eV_per_atom": 0.4, "mean_states_per_eV_per_atom_in_ranges_from_the_fermi_level": {"−1.5 to 0 eV": 0.48, "−0.3 to 0 eV": 0.43, "0 to 0.3 eV": 0.36, "0 to 1.5 eV": 0.39}, "shares_at_the_fermi_level_percent": {"Ga 4p": 51, "Fe 3d": 18, "Mn 3d": 17, "Ga 4s": 12, "the rest": 3}, "states_at_the_fermi_level_per_eV_per_atom_of_its_element": {"Mn 3d": 0.93, "Fe 3d": 0.98, "Ga 4s": 0.055, "Ga 4p": 0.24}}, "ground_state": {"method": "r²SCAN", "program": "our DFT code", "energy_above_hull_meV_per_atom": 96, "magnetic_order": "antiferromagnetic"}, "notes_on_the_results": {"notes": ["Within 1.5 eV of the Fermi level the density of states, per eV and atom and averaged over about 0.1 eV, is highest (0.54) at −1.00 eV. Within 1.5 eV of the Fermi level it is lowest (0.34) at +0.60 eV.", "The remaining notes are on the crystal's structure and ground state.", "The crystal's relaxation began in space group Amm2 with 14 atoms in the primitive cell, and didn't keep that symmetry."]}, "run_times": {"this_property": ["Our DFT code, r²SCAN single point with density of states (28 atoms, 120 k-points, 616-point k-mesh for the density of states, spin-polarised): 9.6 min on 16 vCPUs (Intel Xeon)."]}}